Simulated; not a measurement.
{"formula": "Th6AsSe2S3", "space_group": "C2/m", "property": "optical response and colour of a metal", "method": {"name": "r²SCAN", "program": "dft", "known_error": "In our tests on 21 metals, its reflectance near 633 nm missed the measured one by 4 percentage points in the median, but by 19 to 28 in copper, TiN and AuAl₂, and in an earlier test by 38 in VN."}, "notes": ["The spectrum is that of independent particles, without local fields or spin–orbit coupling. The free electrons' damping isn't calculated, but taken as 0.1 eV. The transitions between bands are smeared by 0.1 eV, and their lifetimes, which would smooth peaks and dips, are left out.", "A reflectance is a flat surface's at normal incidence, and the colour is that of its mirror reflection in daylight. They and ε are means over polarisations. The film is free-standing and has that mean ε, and the sunlight is AM1.5G. The sphere is far smaller than the wavelength, and a value for a range is a mean over photon energy. The dip is the lowest clear local minimum from 390 to 750 nm, and its place is only rough.", "The lowest plasmon is taken as the first energy at which ε₁ rises through zero with an ε₂ under 2, or under 5 if that zero is sharp. The strongest peak of energy loss can lie far higher. Over 8 eV ε₁ often grazes zero, so the plasmon can be many eV wide, and another zero could have counted. Its energy hasn't been tested against measurement."], "structure": {"cell": {"a": 7.151, "b": 12.385, "c": 7.18, "beta": 109.39}, "sites": [["Th", "4i", 0.2418, 0, 0.7342], ["Th", "8j", 0.246, 0.335, 0.7336], ["As", "2a", 0, 0, 0], ["Se", "4g", 0, 0.3331, 0], ["S", "2d", 0, 0.5, 0.5], ["S", "4h", 0, 0.1665, 0.5]], "relaxed_in": "r²SCAN", "starting_structure": "a calculated one from the Alexandria database"}, "values": {"unscreened_plasma_energy_of_free_electrons_eV": 4.44, "least_unscreened_plasma_energy_over_polarisations_eV": 3.97, "polarisation_of_plasmon_and_onset": "in the direction in which the crystal conducts best", "lowest_plasmon_eV": 13.35, "interband_onset_eV": null, "reflectance_percent": {"450 nm": 22, "550 nm": 61, "633 nm": 72, "650 nm": 74}, "permittivity_at_633_nm": {"ε1": -8.5, "ε2": 5.6}, "dip_in_reflectance": {"wavelength_nm": 420, "reflectance_percent": 15}, "interband_ε2": {"0.5 eV": 54, "0.75 eV": 51, "1 eV": 38, "1.25 eV": 22, "1.5 eV": 11, "2 eV": 5.1, "3 eV": 3.1, "5 eV": 5.2}, "plasmonic_quality_−ε1/ε2_at_633_nm": 1.5, "colour_CIELAB": {"L*": 82, "a*": -2, "b*": 43, "C*": 43}, "sunlight_absorbed_by_an_opaque_piece_percent": 34, "daylight_through_a_10_nm_film_percent": 61, "width_of_hyperbolic_range_eV": 0.0, "absorption_of_a_small_sphere_in_water_um2_per_um3": {"400 to 700 nm": 38, "700 to 1350 nm": 4.1}, "mean_interband_ε2_from_800_to_2500_nm": 34}, "ground_state": {"method": "r²SCAN", "program": "dft", "energy_above_hull_meV_per_atom": 2, "magnetic_order": "none"}, "notes_on_the_results": {"notes": ["The free electrons' plasma energy is 4.44 eV (4.7 along b, 4.7 along a and 4.0 perpendicular to the ab plane). The plasmon is given for light polarised in the direction in which the crystal conducts best. That polarisation's ε₁ first rises through zero at 2.71 eV, but with an ε₂ of 3.0 that is too damped to count as a plasmon. With such a loss a zero counts only if its width is under a fifth of its energy, and this one's width is 0.81 eV. The lowest zero that is sharp, or has little loss, is the plasmon at 13.35 eV.", "Up to 8 eV, the mean ε₂ of the transitions between bands has local peaks of 6.4 at 3.4 eV, 7.1 at 4.6 eV and 8.9 at 5.9 eV. For light polarised in the direction in which the crystal conducts best, the ε₂ of the transitions between bands is already over 1 at 0.3 eV, the lowest energy that is looked at, so no onset is given. A clear window, in which it stays under 1 just above the plasmon, is looked for only where the plasmon lies under 5 eV.", "Between 0.5 and 5 eV, a small sphere of it in water absorbs with its most prominent peak at 2.40 eV, where its cross-section for each volume is 73 μm² per μm³ and ε is −2.8 + 3.3i for the polarisation that absorbs most. The sphere's plasmon needs ε₁ near −3.5 and a small ε₂.", "From 7.74 eV to 7.90 eV, ε₁ is negative for one polarisation and positive for another, and that is the widest of several such stretches. But to count as hyperbolic it has to be larger in size than ε₂ in both, and no such range is 0.05 eV wide. Within that stretch it comes nearest at 7.84 eV, where ε is −0.29 + 7.1i nearly perpendicular to the ab plane and 0.02 + 6.6i at 3° from a."]}, "run_times": {"this_property": ["r²SCAN single point with independent-particle optics (12 atoms, 6×6×6 k-mesh, 227 bands, k·p interpolation between the k-points): 1.9 min on 16 vCPUs (Intel Xeon)."]}}